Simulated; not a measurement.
{"formula": "V4FeRh4", "space_group": "I4/mmm", "property": "magnetic moments under pressure", "method": {"name": "r²SCAN, from cells of slightly less and more volume with the shape and atoms relaxed, at 0 K", "program": "dft", "known_error": "In our tests of r²SCAN on three strongly magnetic metals, the net moment's fall with pressure was within 12% of the measured one in two of them, but three times too small in YFe₂, and in 29 crystals whose d ln m/d ln V was 1 or more, another meta-GGA found no magnetic order in half, and typically differed by a factor of two in the rest."}, "notes": ["The remaining notes are on the crystal's structure and ground state.", "r²SCAN puts the magnetic metals Cr, Fe and Co too low in energy beside many of their compounds, so one that has been made can seem unstable, most of all where that element is among its competing phases.", "r²SCAN can give a metal moments that are too large, or that the real one lacks, and can choose the wrong order."], "structure": {"cell": {"a": 8.032, "c": 3.732}, "sites": [["V", "8i", 0.323, 0, 0], ["Fe", "2a", 0, 0, 0], ["Rh", "8h", 0.3344, 0.3344, 0]], "relaxed_in": "r²SCAN", "starting_structure": "a calculated one from the Alexandria database"}, "values": {"log_moment_slope_with_log_volume": 2.18, "hydrostatic_bulk_modulus_GPa": 223}, "ground_state": {"method": "r²SCAN", "program": "dft", "energy_above_hull_meV_per_atom": 114, "magnetic_order": "ferrimagnetic"}, "notes_on_the_results": {"notes": ["With 2% less and more volume (steps of 0.02 in ln V), and the shape and atoms relaxed, in the same magnetic order, the pressure changes by +4.67 and −4.24 GPa, which is a bulk modulus of 223 GPa. Each 1% of volume changes a by 0.32% and c by 0.35%.", "The integral of the spin density's size, which is 0.78 μB per atom, changes by −4.30% when squeezed and by +4.40% when stretched, so d ln m/d ln V is 2.18. The net moment changes by −0.026 and +0.020 μB per formula unit."]}, "run_times": {"this_property": ["r²SCAN relaxation in a fixed cell, 7 runs (9 atoms, 1,029 k-points, spin-polarised): from 16 s (1 step) to 52 s (3 steps) on 16 vCPUs (Intel Xeon), summing to 4.0 min."]}}